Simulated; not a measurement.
{"formula": "AcCuO3", "space_group": "Pm-3m", "property": "optical response and colour of a metal", "method": {"name": "r²SCAN", "program": "dft", "known_error": "In our tests on 21 metals, its reflectance near 633 nm missed the measured one by 4 percentage points in the median, but by 19 to 28 in copper, TiN and AuAl₂, and in an earlier test by 38 in VN."}, "notes": ["The spectrum is that of independent particles, without local fields or spin–orbit coupling. The free electrons' damping isn't calculated, but taken as 0.1 eV. The transitions between bands are smeared by 0.1 eV, and their lifetimes, which would smooth peaks and dips, are left out.", "A reflectance is a flat surface's at normal incidence, and the colour is that of its mirror reflection in daylight. They and ε are means over polarisations. The film is free-standing and has that mean ε, and the sunlight is AM1.5G. The sphere is far smaller than the wavelength, and a value for a range is a mean over photon energy. The dip is the lowest clear local minimum from 390 to 750 nm, and its place is only rough.", "r²SCAN puts the filled d bands of Cu too high, so any transitions from them begin too low, in a true metal by some tenths of an eV. These are the figures of the magnetic order that is given, and can change much with that order. The plasma energy and colour can be far off if the moments are false.", "The remaining notes are on the crystal's structure and ground state.", "Without a U, r²SCAN can turn an insulating oxide or halide with moments into a metal.", "r²SCAN can give a metal moments that are too large, or that the real one lacks, and can choose the wrong order."], "caution": "Some of these results are doubtful; see the notes after them.", "structure": {"cell": {"a": 3.914}, "sites": [["Cu", "1a", 0, 0, 0], ["Ac", "1b", 0.5, 0.5, 0.5], ["O", "3d", 0.5, 0, 0]], "relaxed_in": "r²SCAN", "starting_structure": "a calculated one from the Materials Project"}, "values": {"unscreened_plasma_energy_of_free_electrons_eV": null, "lowest_plasmon_eV": null, "interband_onset_eV": 0.72, "reflectance_percent": {"450 nm": 33, "550 nm": 38, "633 nm": 50, "650 nm": 52}, "permittivity_at_633_nm": {"ε1": -3.4, "ε2": 7.3}, "dip_in_reflectance": {"wavelength_nm": 420, "reflectance_percent": 27}, "interband_ε2": {"0.5 eV": 0.0, "0.75 eV": 3.4, "1 eV": 52, "1.25 eV": 25, "1.5 eV": 17, "2 eV": 6.9, "3 eV": 3.5, "5 eV": 0.83}, "plasmonic_quality_−ε1/ε2_at_633_nm": 0.47, "colour_CIELAB": {"L*": 70, "a*": 5, "b*": 8, "C*": 10}, "sunlight_absorbed_by_an_opaque_piece_percent": 51, "daylight_through_a_10_nm_film_percent": 56, "absorption_of_a_small_sphere_in_water_um2_per_um3": {"400 to 700 nm": 41, "700 to 1350 nm": 7.4}, "mean_interband_ε2_from_800_to_2500_nm": 23}, "ground_state": {"method": "r²SCAN", "program": "dft", "energy_above_hull_meV_per_atom": 0, "magnetic_order": "antiferromagnetic"}, "notes_on_the_results": {"notes": ["In this method it is a semimetal, whose few free carriers depend on how the Fermi level is smeared. Their plasma energy comes out under 0.1 eV, which is too rough to count as a value, and the plasmon gets none either.", "Up to 8 eV, the mean ε₂ of the transitions between bands has local peaks of 52 at 1.0 eV and 0.92 at 4.8 eV. It first reaches 1 at 0.72 eV.", "Between 0.5 and 5 eV, a small sphere of it in water absorbs with its most prominent peak at 3.14 eV, where its cross-section for each volume is 63 μm² per μm³ and ε is −0.85 + 2.7i. The sphere's plasmon needs ε₁ near −3.5 and a small ε₂."]}, "run_times": {"this_property": ["r²SCAN single point with independent-particle optics (10 atoms, 9×9×9 k-mesh, 63 empty bands, k·p interpolation between the k-points, spin-polarised): 6.9 min on 4 vCPUs (Intel Xeon)."]}}